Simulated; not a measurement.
{"formula": "ZrRuP", "space_group": "P-62m", "property": "thermal expansion", "method": {"name": "the quasi-harmonic approximation to first order (Grüneisen's relation), by finite displacements in r²SCAN", "program": "The DFT code for the forces and stresses, with our own scripts for the phonons and their sums", "known_error": "In our test of r²SCAN on 24 metals, mostly elements, the mean coefficient near 300 K was typically 10% from the measured one, and nine in ten were within 27%, while along an axis r²SCAN and PBEsol differed by up to 7 × 10⁻⁶/K in seven metals, and by 17 in a layered one."}, "notes": ["The phonons are frozen waves at 2 special wavevectors, in supercells of up to 54 atoms, with the crystal pulled and pushed by up to 0.8%.", "The modes and the stiffness are kept as at 0 K, so above 300 K a real crystal's coefficient usually rises further than these do.", "The full quasi-harmonic approximation, which lets the crystal soften as it swells, is no surer than the first order. Here the full approximation takes each frequency as a straight line in the strain. In our test on seven cubic crystals, a fifth to a third of its rise over the first-order value came from that simplification.", "In our test, a finer set of wavevectors typically moved the Grüneisen parameter of a group of modes by under 0.1, but by up to 0.4, and its mean frequency by up to 6%.", "The listed modes are at the volume of 0 K, and their Grüneisen parameters are for pressure from all sides. A single mode's is less sure than a group's, above all at a low frequency.", "In a metal the axes are much less sure than their mean.", "Left out are defects, melting and other changes of phase, and any anharmonicity beyond the modes' shift with strain.", "A mean coefficient is over the directions, and at one temperature unless a range is named. The bulk moduli are Reuss's bound. Those at 0 and 300 K are the static lattice's at those temperatures' volumes, so they have only the softening that comes from swelling. The modes are grouped by frequency, and their Grüneisen parameters are weighted by heat capacity. Those, the thermal pressures and any compliances are at the volume of 0 K with zero-point motion, and the mean coefficient is the thermal pressure over three times the modulus there.", "Wavevectors q are in the reciprocal axes of the conventional cell.", "The remaining notes are on the crystal's structure and ground state.", "A real form can lie above another if it is made at high pressure or temperature. DFT can also misrank two forms, as r²SCAN puts rutile above anatase, and hcp Co above bcc."], "caution": "The crystal's structure or ground state is in some doubt; see the notes after the results.", "values": {"mean_linear_expansion_at_300_K_1e-6_per_K": 8.4, "expansion_by_axis_at_300_K_1e-6_per_K": {"a": 9.3, "b": 9.3, "c": 6.6}, "thermal_pressure_by_axis_at_300_K_MPa_per_K": {"a": 5.7, "b": 5.7, "c": 5.2}, "compliances_at_0_K_per_TPa": {"S11 + S12": 2.95, "S13": -1.43, "S33": 4.42}, "mean_linear_expansion_by_temperature_1e-6_per_K": {"100 K": 5.0, "200 K": 7.6, "300 K": 8.4, "400 K": 8.8, "500 K": 8.9, "700 K": 9.1, "1000 K": 9.3, "1300 K": 9.3}, "mean_linear_expansion_from_300_to_1000_K_1e-6_per_K": 9.0, "fully_quasi_harmonic_expansion_at_300_K_1e-6_per_K": 8.9, "mean_gruneisen_parameter_at_300_K": 2.21, "mean_frequency_by_third_of_the_modes_cm-1": {"lowest": 117, "middle": 188, "highest": 336}, "gruneisen_parameter_by_third_of_the_modes": {"lowest": 2.6, "middle": 2.1, "highest": 2.0}, "part_of_mean_expansion_by_third_of_the_modes_1e-6_per_K": {"lowest": 3.5, "middle": 2.7, "highest": 2.2}, "thermal_pressure_at_300_K_MPa_per_K": 5.5, "zero_point_swelling_percent_of_volume": 0.4, "volume_at_300_K_Å3_per_atom": 15.36, "density_at_300_K_g_per_cm3": 8.04, "static_bulk_modulus_GPa": 221, "bulk_modulus_at_0_K_GPa": 218, "bulk_modulus_at_300_K_GPa": 214, "heat_capacity_at_constant_pressure_at_300_K_J_per_K_mol_atoms": 23.4, "specific_heat_at_300_K_J_per_g_K": 0.314, "electrons_part_of_heat_capacity_J_per_K_mol_atoms": 0.4, "calculated_wavevectors": [{"at": "M", "percent_of_zone": 33.3, "modes_as_cm-1_and_gruneisen_parameter": [[63, 8.7], [77, 7.4], [93, 2.2], [97, 1.7], [105, 1.6], [122, 2.8], [139, 1.9], [144, 2.5], [149, 3.0], [155, 2.0], [167, 2.0], [167, 2.5], [169, 2.1], [187, 1.86], [196, 1.95], [199, 1.97], [208, 1.87], [235, 2.16], [278, 2.17], [299, 1.99], [325, 2.53], [333, 2.07], [337, 1.77], [338, 1.98], [340, 2.03], [347, 1.7], [352, 1.89]]}, {"at": "q = (1/2, 0, 1/3)", "percent_of_zone": 66.7, "modes_as_cm-1_and_gruneisen_parameter": [[87, 1.0], [96, 2.5], [107, 1.7], [118, 2.8], [127, 1.9], [130, 1.9], [136, 2.3], [141, 2.4], [149, 2.6], [159, 2.4], [161, 2.0], [175, 2.21], [176, 1.93], [186, 2.05], [200, 1.91], [203, 2.2], [210, 2.19], [223, 1.95], [304, 2.03], [310, 1.95], [330, 2.03], [340, 2.44], [342, 1.91], [353, 1.85], [358, 1.66], [361, 1.8], [363, 1.93]]}]}, "structure": {"cell": {"a": 6.443, "c": 3.811}, "sites": [["Zr", "3f", 0.4165, 0, 0], ["Ru", "3g", 0.7552, 0, 0.5], ["P", "1a", 0, 0, 0], ["P", "2d", "1/3", "2/3", 0.5]], "relaxed_in": "r²SCAN", "starting_structure": "a calculated one from the Materials Project"}, "ground_state": {"method": "r²SCAN", "program": "dft", "energy_above_hull_meV_per_atom": 17, "magnetic_order": "none"}, "notes_on_the_results": {"notes": ["The wavevectors were chosen by the learned potentials PET-OMAD and PET-MAD, which give 9.1 and 7.0 × 10⁻⁶/K for the mean coefficient at 300 K, on structures that the potentials relaxed and DFT didn't. In our tests such a set typically missed a denser one's mean coefficient by 1%, and one time in ten by 4%, and an axis by three times as much.", "No mode at these wavevectors has a negative Grüneisen parameter.", "In DFT the crystal has no imaginary mode at the wavevectors that were calculated for these numbers, near the volume that zero-point motion gives it. The electrons are smeared by 0.25 eV, which can hide an instability that comes from states near the Fermi level. The crystal is stable throughout the zone in the learned potentials PET-OMAD, PET-MAD and PET-OMat, on structures that the potentials relaxed and DFT didn't.", "A separate calculation of its harmonic spectrum, by frozen waves, found no imaginary mode at its own wavevectors.", "The remaining notes are on the crystal's structure and ground state.", "The crystal lies 17 meV per atom above another structure of this formula, one from the Materials Project in space group Pnma."]}, "run_times": {"this_property": ["The learned potential PET-OMAD, relaxation, and quasi-harmonic phonons in supercells (9-atom unit cell): 1.9 min on 4 vCPUs (AMD EPYC).", "The learned potential PET-MAD, relaxation, and quasi-harmonic phonons in supercells (9-atom unit cell): 2.2 min on 4 vCPUs (AMD EPYC).", "The learned potential PET-OMat, relaxation, and quasi-harmonic phonons in supercells (9-atom unit cell): 1.7 min on 4 vCPUs (AMD EPYC).", "r²SCAN single point, 14 runs (9 atoms, 588 k-points): 10 to 16 s each on 4 vCPUs (AMD EPYC), summing to 3.1 min.", "r²SCAN single point, 68 runs: from 9 s (18 atoms, 100 k-points) to 2.2 min (54 atoms, 40 k-points) on 16 vCPUs, summing to 63 min.", "Together these used 17 vCPU-hours."]}}